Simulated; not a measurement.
{"formula": "Y4Pd2O", "space_group": "P2_1/m", "property": "orbital make-up of the electronic states", "method": {"name": "r²SCAN, with Löwdin's projections of the states", "program": "our DFT code", "known_error": "In our tests on 61 crystals, our DFT code and VASP agreed within 0.05 eV on a centre and 1 point on a share nine times in ten, but another choice of orbitals often changes a share by 10 to 60% of itself, and typically moves a centre by 0.1 eV, or by 0.3 for an early metal's d and 0.7 for a metal's p."}, "notes": ["Our DFT code projects the states on free atoms' orbitals, made orthogonal by Löwdin's method, and our own script averages over energy, so counts and shares are approximate.", "A shell's centre is the mean energy of the middle 80% of its filled states, over all its element's atoms, and its marks are the means around their 10% and 90% points. Its count includes its share of the bonds, so a formally empty shell has one too.", "What a shell has below the lowest energy that is counted, as in the 2s bands of N, O and F, is left out, so its count can be short.", "Energies are from the Fermi level, and states are counted down to −12 eV. A shell may have gaps between its marks, so its centre is a mean and needn't be a level. Weight in a distant band can pull a mark far out, and the centre too.", "Densities of states are of both spins, and are converged to about 5%, except beside narrow peaks and in dips. Those at the Fermi level are averaged over about 0.1 eV, so beside a steep edge they take in its tail.", "The rest of the states lies in shells that aren't named, such as most elements' outer s, or in no orbital, as between the atoms. Most metals' empty p shells aren't projected on, so their neighbours' counts and shares take in part of that weight.", "The d shell of Y is wide enough to take in part of the neighbours' states, so its weight in the filled states and at the Fermi level can be too high."], "values": {"filled_shells": {"Y 4d": {"electrons_per_atom": 1.8, "centre_eV": -2.16, "lower_mark_eV": -5.5, "upper_mark_eV": -0.2}, "Pd 4d": {"electrons_per_atom": 9.3, "centre_eV": -3.47, "lower_mark_eV": -3.9, "upper_mark_eV": -3.1}, "O 2p": {"electrons_per_atom": 4.8, "centre_eV": -5.82, "lower_mark_eV": -6.0, "upper_mark_eV": -4.6}}, "states_at_the_fermi_level_per_eV_per_atom": 0.76, "mean_states_per_eV_per_atom_in_ranges_from_the_fermi_level": {"−1.5 to 0 eV": 0.51, "−0.3 to 0 eV": 0.74, "0 to 0.3 eV": 0.89, "0 to 1.5 eV": 0.73}, "shares_at_the_fermi_level_percent": {"Y 4d": 76, "Pd 4d": 4, "O 2p": 1, "the rest": 19}, "states_at_the_fermi_level_per_eV_per_atom_of_its_element": {"Y 4d": 1.02, "Pd 4d": 0.11, "O 2p": 0.041}}, "structure": {"cell": {"a": 6.595, "b": 6.946, "c": 7.522, "beta": 106.21}, "sites": [["Y", "2e", 0.059, 0.25, 0.3797], ["Y", "2e", 0.0761, 0.25, 0.9022], ["Y", "4f", 0.4927, 0.0087, 0.2514], ["Pd", "2e", 0.7208, 0.25, 0.0456], ["Pd", "2e", 0.736, 0.25, 0.5663], ["O", "2e", 0.2653, 0.25, 0.1938]], "relaxed_in": "r²SCAN", "starting_structure": "a calculated one from the Alexandria database"}, "ground_state": {"method": "r²SCAN", "program": "our DFT code", "energy_above_hull_meV_per_atom": 55, "magnetic_order": "none"}, "notes_on_the_results": {"notes": ["Within 1.5 eV of the Fermi level the density of states, per eV and atom and averaged over about 0.1 eV, is highest (0.95) at +0.25 eV. Within 1.5 eV of the Fermi level it is lowest (0.26) at the lower end of that range."]}, "run_times": {"this_property": ["Our DFT code, r²SCAN single point with density of states (14 atoms, 150 k-points, 990-point k-mesh for the density of states): 69 s on 16 vCPUs (AMD EPYC)."]}}